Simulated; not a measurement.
{"formula": "Cs2SnGeBr6", "space_group": "Fm-3m", "property": "orbital make-up of the electronic states", "method": {"name": "r²SCAN+rVV10, with Löwdin's projections of the states", "program": "our DFT code", "known_error": "In our tests on 61 crystals, our DFT code and VASP agreed within 0.05 eV on a centre and 1 point on a share nine times in ten, but another choice of orbitals often changes a share by 10 to 60% of itself, and typically moves a centre by 0.1 eV, or by 0.3 for an early metal's d and 0.7 for a metal's p."}, "notes": ["Our DFT code projects the states on free atoms' orbitals, made orthogonal by Löwdin's method, and our own script averages over energy, so counts and shares are approximate.", "A shell's centre is the mean energy of the middle 80% of its filled states, over all its element's atoms, and its marks are the means around their 10% and 90% points. Its count includes its share of the bonds, so a formally empty shell has one too.", "Energies are from the valence-band top, and states are counted down to −17 eV. A shell may have gaps between its marks, so its centre is a mean and needn't be a level. Weight in a distant band can pull a mark far out, and the centre too.", "The shares of the highest filled and the lowest empty state are means over any states that are degenerate with them. Those within 0.3 eV can differ, since a flatter band nearby can outweigh that state.", "The rest of the states lies in shells that aren't named, such as most elements' outer s, or in no orbital, as between the atoms. Most metals' empty p shells aren't projected on, so their neighbours' counts and shares take in part of that weight.", "The empty d shell of Cs isn't projected on, so the other atoms' shares take in part of that weight.", "These states are calculated without spin–orbit coupling, which would split Br 4p, Cs 5p and Sn 5p, and could mix or swap the make-up of the band edges.", "The remaining notes are on the crystal's structure and ground state.", "With spin–orbit coupling a gap in r²SCAN+rVV10 is usually too narrow, so it needn't be nearer the real one than the gap without."], "caution": "Some of these results are doubtful; see the notes after them.", "values": {"filled_shells": {"Cs 5p": {"electrons_per_atom": 6.0, "centre_eV": -9.28, "lower_mark_eV": -9.3, "upper_mark_eV": -9.2}, "Sn 5s": {"electrons_per_atom": 1.9, "centre_eV": -6.51, "lower_mark_eV": -10.0, "upper_mark_eV": -1.6}, "Sn 5p": {"electrons_per_atom": 1.6, "centre_eV": null, "lower_mark_eV": null, "upper_mark_eV": -2.8}, "Ge 4s": {"electrons_per_atom": 1.9, "centre_eV": -7.85, "lower_mark_eV": -11.3, "upper_mark_eV": -2.1}, "Ge 4p": {"electrons_per_atom": 1.7, "centre_eV": null, "lower_mark_eV": null, "upper_mark_eV": -2.5}, "Br 4p": {"electrons_per_atom": 5.5, "centre_eV": -3.79, "lower_mark_eV": -5.8, "upper_mark_eV": -2.8}}, "shares_within_0.3_eV_of_the_valence_band_top_percent": {"Br 4p": 51, "Sn 5s": 20, "Ge 4s": 16, "Ge 4p": 5, "Sn 5p": 5, "the rest": 2}, "shares_within_0.3_eV_of_the_conduction_band_bottom_percent": {"Sn 5p": 41, "Ge 4p": 41, "Br 4p": 4, "the rest": 13}, "shares_of_the_highest_filled_state_percent": {"Br 4p": 58, "Sn 5s": 23, "Ge 4s": 18, "the rest": 1}, "shares_of_the_lowest_empty_state_percent": {"Sn 5p": 44, "Ge 4p": 43, "the rest": 14}}, "structure": {"cell": {"a": 11.257}, "sites": [["Cs", "8c", 0.25, 0.25, 0.25], ["Sn", "4a", 0, 0, 0], ["Ge", "4b", 0.5, 0.5, 0.5], ["Br", "24e", 0.256, 0, 0]], "relaxed_in": "r²SCAN+rVV10", "starting_structure": "a calculated one from the Alexandria database"}, "ground_state": {"method": "r²SCAN+rVV10", "program": "our DFT code", "energy_above_hull_meV_per_atom": 20, "magnetic_order": "none"}, "notes_on_the_results": {"notes": ["Part of Sn 5p lies far down, among the s bands, which pull its lower mark down to −16.1 eV, and can pull its centre too, which comes out at −6.35 eV, so neither is given as a value.", "Part of Ge 4p lies far down, among the s bands, which pull its lower mark down to −16.1 eV, and can pull its centre too, which comes out at −6.29 eV, so neither is given as a value.", "The highest energy at which Cs 5p holds most of the states is −9.23 eV, and the next band begins 0.80 eV above that.", "At the valence-band top the band is so light that few k-points lie near it, so the shares within 0.3 eV of it may be off by 10 points.", "The remaining notes are on the crystal's structure and ground state.", "In r²SCAN+rVV10, a gap as narrow as this crystal's is often half the real one, or less."]}, "run_times": {"this_property": ["Our DFT code, r²SCAN+rVV10 single point with density of states (10 atoms, 5×5×5 k-mesh, 9×9×9 k-mesh for the density of states): 18 s on 16 vCPUs (Intel Xeon)."]}}